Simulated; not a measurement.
{"formula": "LaAuZnGa2", "space_group": "I-4m2", "property": "relaxed structure and formation energy", "method": {"name": "r²SCAN", "program": "our DFT code", "known_error": "On alloys and other crystals with few anions or none in our tests, it missed measured formation enthalpies by 0.05 eV per atom and volumes by 1.5% on average. Its competing phases and elements may have used any of our builds. Put on one zero, their energies agreed within 0.13 meV per atom in nine of ten, but about one magnetic run in fifty ended in another state."}, "notes": ["A learned potential took the relaxation's first steps, and DFT finished it. No distortion of lower symmetry was looked for, except any that an order of spins or orbitals brings, so the crystal may be unstable against one.", "The values with spin–orbit coupling rest on a further run, with no atom moved. All the others leave it out. In our tests on six compounds, our DFT code and VASP differed by 0.01 eV per atom on average in the coupling's effect on the formation energy.", "The hull is built from a list of measured and predicted phases of these elements, in the same method. Most of those were relaxed by a learned potential and then loosely by DFT, which in a few left the potential's cell as it was.", "In our tests the cohesive energies of 22 transition metals missed by 0.4 eV per atom on average, and a compound carries its elements' errors in proportion.", "The states at the Fermi level are averaged over about 0.1 eV.", "The formation energy is relative to double hcp La, fcc Au, hcp Zn and α-Ga.", "Our list of phases has no other structure of this formula, so none was compared."], "structure": {"cell": {"a": 4.369, "c": 10.559}, "sites": [["La", "2a", 0, 0, 0], ["Au", "2c", 0, 0.5, 0.25], ["Zn", "2d", 0, 0.5, 0.75], ["Ga", "4e", 0, 0, 0.3822]], "relaxed_in": "r²SCAN", "before_relaxation": {"source": "a calculated one from the Alexandria database", "space_group": "I-4m2", "cell": {"a": 4.42, "c": 10.565}, "sites": [["La", "2a", 0, 0, 0], ["Au", "2c", 0, 0.5, 0.25], ["Zn", "2d", 0, 0.5, 0.75], ["Ga", "4e", 0, 0, 0.3822]]}}, "values": {"formation_energy_eV_per_atom": -0.672, "energy_above_hull_meV_per_atom": 10, "cohesive_energy_eV_per_atom": 3.57, "band_gap_eV": 0.0, "states_at_fermi_level_per_eV_per_atom": 0.34, "unenhanced_sommerfeld_coefficient_mJ_per_K2_per_mol_of_atoms": 0.8, "density_g_per_cm3": 8.91, "volume_Å3_per_atom": 20.16, "magnetic_order": "none", "formation_energy_with_spin_orbit_eV_per_atom": -0.684, "band_gap_with_spin_orbit_eV": 0.0, "states_at_fermi_level_with_spin_orbit_per_eV_per_atom": 0.34, "dimensions_of_bonding": 3, "is_polar": false, "nearest_neighbours_Å": {"Ga–Ga": 2.49, "Au–Ga": 2.59, "Zn–Ga": 2.59, "La–Ga": 3.33}, "neighbours": {"La": "8 Ga at 3.33 Å, 4 Au at 3.43 Å and 4 Zn at 3.43 Å", "Au": "4 Ga at 2.59 Å, 4 Zn at 3.09 Å and 4 La at 3.43 Å [distorted cuboctahedron]", "Zn": "4 Ga at 2.59 Å, 4 Au at 3.09 Å and 4 La at 3.43 Å [distorted cuboctahedron]", "Ga": "1 Ga at 2.49 Å, 2 Au at 2.59 Å, 2 Zn at 2.59 Å and 4 La at 3.33 Å"}, "lowest_mixture_of_other_formulas": [{"formula": "La2Au3ZnGa4", "space_group": "P-4m2", "share_of_atoms": 0.667, "formation_energy_eV_per_atom": -0.728, "structure_is_from": "Alexandria"}, {"formula": "LaZn2Ga2", "space_group": "I4/mmm", "share_of_atoms": 0.333, "formation_energy_eV_per_atom": -0.59, "structure_is_from": "Alexandria"}], "energy_above_that_mixture_meV_per_atom": 10}, "notes_on_the_results": {"notes": ["No lower state came from starting with parallel or opposed spins."]}, "run_times": {"relaxation_and_ground_state": ["The learned potential PET-MAD, first guess at the structure, which DFT may not use (5 atoms): 12 s on 4 vCPUs (AMD EPYC).", "Our DFT code, r²SCAN single point, 11 runs: from 6 s (5 atoms, 392 k-points, light settings) to 32 s (10 atoms, 216 k-points, spin-polarised, light settings) on 4 vCPUs (AMD EPYC), summing to 2.4 min.", "Our DFT code, r²SCAN single point (10 atoms, 256 k-points, spin-polarised, light settings): 22 s on 16 vCPUs (AMD EPYC).", "Our DFT code, r²SCAN relaxation (5 atoms, 400 k-points, 5 steps): 15 s on 4 vCPUs (AMD EPYC).", "Our DFT code, r²SCAN single point with band energies (5 atoms, 512 k-points, bands at 199 k-points): 21 s on 4 vCPUs (AMD EPYC).", "Our DFT code, r²SCAN single point with density of states (5 atoms, 243 k-points, 1,944-point k-mesh for the density of states): 20 s on 4 vCPUs (AMD EPYC).", "Our DFT code, r²SCAN+SOC single point with density of states (5 atoms, 243 k-points, 1,944-point k-mesh for the density of states): 17 s on 16 vCPUs (AMD EPYC).", "Together these used 24 vCPU-minutes."]}}